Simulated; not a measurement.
{"material": "A free film of tetragonal (P4₂/nmc) ZrO2 with (101) faces, 6 layers of cations thick, at its crystal's own lattice, bare, doped with 1 × (1 Hf for Zr) in the cell", "series": ["A free film of tetragonal (P4₂/nmc) ZrO2 with (101) faces, 6 layers of cations thick, at its crystal's own lattice, bare, doped with 1 × (a dopant's neutral group) in the cell. What changes is the dopant.", "A free film of ZrO2, 6 layers of cations thick, with 4 in each, at its crystal's own lattice, doped with 1 × (1 Hf for Zr) in the cell. What changes is the phase and its face."], "method": "Plane-wave PAW DFT in VASP 6.6.1, with static nuclei and a 600 eV cutoff, on a neutral periodic film of Zr23HfO48 with 14 Å of vacuum and a dipole correction. It was cut from the crystal's r²SCAN+rVV10 structure (indexed on a cell of 3.595, 3.595 and 5.204 Å at 90.0°, 90.0° and 90.0°), with a face of 7.189 × 7.275 Å at 60.4°. Energies are on a 1×2 k-mesh that is shifted off Γ. Levels are on a 2×2 one with Γ, which can miss a band's edge, and so are HSE06's energies, as differences from r²SCAN+rVV10's. One-shot HSE06 is HSE06's energy and levels on r²SCAN+rVV10's orbitals, without self-consistency. There is no vibrational energy, substrate or electrode. The cell has 24 cation sites, 4 in each layer, so the dopants aren't dilute. At each depth the learned potential PET-MAD, with an electrostatic term of ours, searched their sites and surroundings, from the undoped film's r²SCAN+rVV10 structure. The dopants stay in the named layers of cations, or for an anion beside them, and anything that only balances their charge may lie about a layer further. The middle is only 2 layers under a face's, so it isn't the bulk. It is both central layers, which dopants may share, so the sign of the vacuum's step there can depend on which the search took. r²SCAN+rVV10 relaxed the lowest few, with every atom free and steps from PET-MAD, and the other functionals' values are single points on the lowest that keeps the phase, or failing that the lowest. For the solution energy the undoped film takes up 1 cation of monoclinic HfO2 and gives off 1 cation of monoclinic ZrO2. By our own mark, a doped film keeps its phase if the bonds of the half of its cations that lie furthest from the dopants are, as vectors, within 0.16 Å of the undoped film's on average.", "known_errors": ["r²SCAN+rVV10's segregation energies, against 4 estimated from annealed surfaces (Y in ZrO2 and Al2O3, Ca in MgO and Mg in Al2O3): 143% off on average (our mark is 50%), and 3 are too large in size; 4 of 4 have the right sign. This missed our marks. Their trends across dopants, and the solution energies, are unchecked.", "The crystals' ionisation energies in HSE06, one-shot or self-consistent, against 9 from photoemission on oxides and GaN: 7% off on average (our mark is 10%), and 3 are too large in size; the changes between them are 71% off (mark 50%), and 24 of 27 go the right way. This missed our marks.", "A search with twice the effort, from another seed, found a lower form, by over 0.05 eV a cell, in 3 of 35 of the dopants' depths that keep their phase. The largest gain was 1.05 eV a cell, or 70% of their mean solution energy.", "In PBEsol, Quantum ESPRESSO's energies for each area differ from VASP's by 1.1% on average, in 82 of our bare films.", "On average over the 319 of our bare ZrO2 films that had both, one-shot HSE06 differs from self-consistent HSE06 by 0.2% in the energy for each area, +0.05 eV (+0.6%) in the ionisation energy and +0.12 eV (+2.4%) in the gap.", "A dopant's own empty level may be further off. One-shot gaps are wider than self-consistent ones by 10% in TiO2, 32% in CeO2, and within 5% of them in our other compounds that had both.", "A doped film often has several nearly tied forms, and which is lowest can change the vacuum's step by 1 eV, or as much as its whole size."], "thickness_at_the_crystal's_density_nm": 1.77, "segregation_energy_eV_per_Hf": {"about": "The film's energy with the dopants there, over that with them in its middle.", "in the top layer": {"r²SCAN+rVV10": 0.112, "r²SCAN": 0.104, "PBEsol": 0.078, "LDA": 0.072, "one-shot HSE06": 0.078, "methods_agree_on_the_sign": "yes"}, "in the second layer": {"r²SCAN+rVV10": -0.007, "r²SCAN": -0.008, "PBEsol": -0.008, "LDA": -0.012, "one-shot HSE06": -0.009, "methods_agree_on_the_sign": "too close to tell"}}, "about_the_edges": "Against the vacuum beside each face. The film's own edges are its last filled and first empty levels, wherever in the film they lie.", "the_undoped_film's_own_edges_eV": {"r²SCAN+rVV10": {"top": {"ionisation_energy": 7.14, "electron_affinity": 2.93}, "bottom": {"ionisation_energy": 7.14, "electron_affinity": 2.93}, "gap": 4.21}, "one-shot HSE06": {"top": {"ionisation_energy": 7.88, "electron_affinity": 2.45}, "bottom": {"ionisation_energy": 7.88, "electron_affinity": 2.45}, "gap": 5.44}}, "about_the_sites": "Coordinations are Hoppe's effective ones, with their weighted bond lengths, and charges are Bader's.", "with_the_dopants": {"in the top layer": {"search": "PET-MAD relaxed 181 starts, of which 0 left the phase, and r²SCAN+rVV10 relaxed 3. Of PET-MAD's starts, 7 came from the forms that like dopants or hosts take. The others ended +0.01 and +0.01 eV from this one.", "r²SCAN+rVV10_change_in_the_bonds_far_from_them_A": 0.01, "that_change_in_each_layer_from_the_top_A": [0.04, 0.01, 0.0, 0.0, 0.01, 0.02], "solution_energy_eV_per_Hf": {"r²SCAN+rVV10": 0.185, "r²SCAN": 0.173, "PBEsol": 0.14, "LDA": 0.151, "one-shot HSE06": 0.142, "methods_agree_on_the_sign": "yes"}, "change_from_the_undoped_film_in_the_top's_vacuum_over_the_bottom's_eV": {"r²SCAN+rVV10": 0.05, "r²SCAN": 0.04, "PBEsol": 0.04, "LDA": 0.04}, "the_film's_own_edges_eV": {"r²SCAN+rVV10": {"top": {"ionisation_energy": 7.12, "electron_affinity": 2.97}, "bottom": {"ionisation_energy": 7.07, "electron_affinity": 2.93}, "gap": 4.15}, "one-shot HSE06": {"top": {"ionisation_energy": 7.86, "electron_affinity": 2.48}, "bottom": {"ionisation_energy": 7.82, "electron_affinity": 2.44}, "gap": 5.38}}, "r²SCAN+rVV10_sites": [{"what": "Hf", "depth_under_the_top_layer_A": -0.04, "coordination": 6.0, "bond_A": 2.143, "bader_charge_e": 2.64}]}, "in the second layer": {"search": "PET-MAD relaxed 182 starts, of which 0 left the phase, and r²SCAN+rVV10 relaxed 3. Of PET-MAD's starts, 8 came from the forms that like dopants or hosts take. The others ended +0.00 and +0.00 eV from this one.", "r²SCAN+rVV10_change_in_the_bonds_far_from_them_A": 0.01, "that_change_in_each_layer_from_the_top_A": [0.05, 0.02, 0.01, 0.0, 0.0, 0.01], "solution_energy_eV_per_Hf": {"r²SCAN+rVV10": 0.066, "r²SCAN": 0.061, "PBEsol": 0.054, "LDA": 0.068, "one-shot HSE06": 0.055, "methods_agree_on_the_sign": "yes"}, "change_from_the_undoped_film_in_the_top's_vacuum_over_the_bottom's_eV": {"r²SCAN+rVV10": 0.01, "r²SCAN": 0.01, "PBEsol": 0.01, "LDA": 0.01}, "the_film's_own_edges_eV": {"r²SCAN+rVV10": {"top": {"ionisation_energy": 7.15, "electron_affinity": 2.92}, "bottom": {"ionisation_energy": 7.14, "electron_affinity": 2.91}, "gap": 4.23}, "one-shot HSE06": {"top": {"ionisation_energy": 7.89, "electron_affinity": 2.43}, "bottom": {"ionisation_energy": 7.88, "electron_affinity": 2.42}, "gap": 5.46}}, "r²SCAN+rVV10_sites": [{"what": "Hf", "depth_under_the_top_layer_A": 2.94, "coordination": 6.8, "bond_A": 2.142, "bader_charge_e": 2.67}]}, "in the middle": {"search": "PET-MAD relaxed 182 starts, of which 7 left the phase, and r²SCAN+rVV10 relaxed 2. Of PET-MAD's starts, 8 came from the forms that like dopants or hosts take. The others ended +0.00 eV from this one.", "r²SCAN+rVV10_change_in_the_bonds_far_from_them_A": 0.02, "that_change_in_each_layer_from_the_top_A": [0.02, 0.01, 0.01, 0.01, 0.01, 0.03], "solution_energy_eV_per_Hf": {"r²SCAN+rVV10": 0.074, "r²SCAN": 0.069, "PBEsol": 0.062, "LDA": 0.08, "one-shot HSE06": 0.063, "methods_agree_on_the_sign": "yes"}, "change_from_the_undoped_film_in_the_top's_vacuum_over_the_bottom's_eV": {"r²SCAN+rVV10": 0.0, "r²SCAN": 0.0, "PBEsol": 0.0, "LDA": 0.0}, "the_film's_own_edges_eV": {"r²SCAN+rVV10": {"top": {"ionisation_energy": 7.14, "electron_affinity": 2.91}, "bottom": {"ionisation_energy": 7.14, "electron_affinity": 2.91}, "gap": 4.23}, "one-shot HSE06": {"top": {"ionisation_energy": 7.88, "electron_affinity": 2.42}, "bottom": {"ionisation_energy": 7.89, "electron_affinity": 2.43}, "gap": 5.46}}, "r²SCAN+rVV10_sites": [{"what": "Hf", "depth_under_the_top_layer_A": 5.84, "coordination": 6.8, "bond_A": 2.148, "bader_charge_e": 2.68}]}}, "r²SCAN+rVV10_structure_with_the_dopants_in_the_second_layer": {"cell_A": [[7.189, 0.0, 0.0], [3.595, 6.325, 0.0], [0.0, 0.0, 30.4]], "fractional_positions": {"O": "0.6134 0.2917 0.7701; 0.1067 0.2900 0.7696; 0.1302 0.7365 0.7633; 0.6292 0.7392 0.7631; 0.7648 0.9640 0.7203; 0.2653 0.9619 0.7203; 0.3029 0.3988 0.7124; 0.8005 0.4017 0.7116; 0.9395 0.6224 0.6744; 0.4398 0.6218 0.6741; 0.4653 0.0628 0.6658; 0.9648 0.0648 0.6657; 0.6045 0.2891 0.6257; 0.1019 0.2899 0.6256; 0.6374 0.7250 0.6169; 0.1356 0.7272 0.6168; 0.2735 0.9522 0.5777; 0.7719 0.9522 0.5776; 0.8044 0.3873 0.5684; 0.3046 0.3873 0.5682; 0.9406 0.6157 0.5291; 0.4405 0.6159 0.5291; 0.9737 0.0499 0.5196; 0.4735 0.0500 0.5195; 0.1092 0.2777 0.4806; 0.6098 0.2777 0.4806; 0.1428 0.7113 0.4712; 0.6429 0.7111 0.4712; 0.2789 0.9396 0.4322; 0.7789 0.9396 0.4322; 0.3106 0.3753 0.4225; 0.8105 0.3753 0.4224; 0.9474 0.6006 0.3833; 0.4472 0.6006 0.3833; 0.9794 0.0391 0.3745; 0.4794 0.0392 0.3745; 0.6178 0.2646 0.3340; 0.1177 0.2646 0.3340; 0.6443 0.7049 0.3257; 0.1443 0.7048 0.3257; 0.2821 0.9272 0.2878; 0.7819 0.9273 0.2878; 0.3184 0.3642 0.2795; 0.8183 0.3645 0.2795; 0.4539 0.5892 0.2367; 0.9539 0.5894 0.2367; 0.9742 0.0366 0.2300; 0.4739 0.0365 0.2299", "Zr": "0.9559 0.5884 0.7429; 0.4556 0.5880 0.7428; 0.9397 0.1076 0.7391; 0.4424 0.1003 0.7387; 0.7871 0.9209 0.6465; 0.2860 0.9205 0.6464; 0.2844 0.4271 0.6446; 0.1236 0.2492 0.5491; 0.6237 0.2491 0.5491; 0.6220 0.7531 0.5483; 0.1221 0.7527 0.5481; 0.4611 0.5747 0.4520; 0.9610 0.5746 0.4520; 0.9593 0.0787 0.4512; 0.4594 0.0785 0.4512; 0.2991 0.9000 0.3555; 0.7991 0.9000 0.3555; 0.2969 0.4064 0.3536; 0.7969 0.4064 0.3536; 0.6418 0.2241 0.2609; 0.1418 0.2239 0.2609; 0.6278 0.7394 0.2570; 0.1278 0.7393 0.2570", "Hf": "0.7839 0.4274 0.6442"}}, "run_times": ["a crystal's r²SCAN+rVV10 relaxation in VASP, with steps from PET-MAD, 3 runs (12 atoms): 274 to 473 s each on 16 vCPUs (AMD EPYC).", "a search of the faces with the learned potential PET-MAD, 2 runs (72 atoms): 197 to 273 s each on 16 vCPUs (Intel Xeon).", "a film's r²SCAN+rVV10 relaxation in VASP, with steps from PET-MAD, 12 runs (72 atoms): 587 to 2,268 s each on 16 vCPUs (AMD EPYC, Intel Xeon).", "a search of the dopants' sites with the learned potential PET-MAD, 6 runs (72 atoms): 156 to 246 s each on 32 vCPUs (AMD EPYC, Intel Xeon).", "a search of the dopants' sites with the learned potential PET-MAD, 3 runs (72 atoms): 99 to 175 s each on 8 vCPUs (AMD EPYC).", "a film's single points in VASP, in r²SCAN+rVV10, r²SCAN, PBEsol and the LDA, with Bader's charges by critic2, 4 runs (72 atoms): 1,553 to 2,174 s each on 16 vCPUs (AMD EPYC, Intel Xeon).", "a film's one-shot HSE06 single point in VASP, after one in r²SCAN+rVV10, 4 runs (72 atoms): 1,144 to 2,097 s each on 32 vCPUs (AMD EPYC).", "a crystal's single points in VASP, in r²SCAN+rVV10, r²SCAN, PBEsol and the LDA, with Bader's charges by critic2 (12 atoms): 263 s on 8 vCPUs (AMD EPYC).", "a crystal's one-shot HSE06 single point in VASP, after one in r²SCAN+rVV10, 3 runs (12 atoms): 135 to 312 s each on 8 vCPUs (AMD EPYC).", "a crystal's single points in VASP, in r²SCAN+rVV10, r²SCAN, PBEsol and the LDA, with Bader's charges by critic2, 2 runs (12 atoms): 176 to 179 s each on 16 vCPUs (AMD EPYC)."]}